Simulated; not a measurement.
{"formula": "BaH(OH)", "space_group": "P4/nmm", "property": "Bader charges", "method": {"name": "r²SCAN, with Bader's analysis of the density", "program": "our DFT code", "known_error": "In our tests on over 100 crystals, our DFT code's and VASP's mean charges of an element differed by 0.01 e in the median, and by about 0.3 e at most, in perchlorates, where our DFT code's match a calculation with all the electrons."}, "notes": ["Sites are numbered by element in the order of the structure's list, and are given only where an element's atoms differ by 0.05 e or more.", "A Bader charge is not an oxidation state: in a salt it's usually smaller, and in an alloy it also counts how the atoms share the space.", "Our own script averages the atoms' charges, and gives any maximum of the density on a bond between two like atoms of a non-metal or metalloid to those atoms.", "The remaining notes are on the crystal's structure and ground state.", "The gap in r²SCAN is typically 20 to 30% too narrow, by our tests."], "values": {"mean_charges_e": {"Ba": 1.52, "O": -1.35, "H": -0.09}, "charges_of_unlike_sites_e": {"H1": -0.69, "H2": 0.52}, "mean_basin_volumes_Å3": {"Ba": 24.9, "O": 17.2, "H": 7.0}}, "structure": {"origin_choice": 2, "cell": {"a": 4.073, "c": 6.756}, "sites": [["Ba", "2c", 0.25, 0.25, 0.2628], ["O", "2c", 0.25, 0.25, 0.656], ["H", "2a", 0.75, 0.25, 0], ["H", "2c", 0.25, 0.25, 0.7996]], "relaxed_in": "r²SCAN", "starting_structure": "a calculated one from the Open Quantum Materials Database"}, "ground_state": {"method": "r²SCAN", "program": "our DFT code", "energy_above_hull_meV_per_atom": 0, "magnetic_order": "none"}, "run_times": {"this_property": ["Our DFT code, r²SCAN single point with Bader charges (8 atoms, 384 k-points): 8 s on 4 vCPUs (Intel Xeon)."]}}